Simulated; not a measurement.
{"material": "NiAs₂ on β-Ga₂O₃(100)", "family": "contacts to zinc oxide and gallium oxide", "design": {"semiconductor": "beta-Ga2O3", "face": "(100)", "contact": "NiAs2"}, "name": "NiAs₂ on β-Ga₂O₃(100)", "semiconductor": "beta-Ga2O3", "semiconductor_face": "(100)", "contact": "NiAs2", "contact_structure": "relaxed from COD 9012572", "contact_space_group": "Pnnm", "spin": "none, so any magnetic order is left out", "terminating_element": null, "segregated_element": null, "method": "Periodic cells of alternating semiconductor and contact, each with two interfaces and its own orientation of the contact, which takes the strain. The learned potential PET-MAD chose each cell's endings and arrangement. The DFT code then relaxed all but the semiconductor's middle in r²SCAN (PAW, 480 eV). A barrier joins r²SCAN's Fermi level to the bulk's HSE06 band edges through the electrostatic potential in that middle. It and the interface energy are means of the cell's two interfaces. The interface energy is against the bulk semiconductor and the strained contact, whose strain energy is the learned potential's, at the chemical potentials given, which are in the middle of any range that is left free, and against the pure element for any added atoms. That with no reservoir has each cell at the potentials that favour it least, of those that the two crystals allow. A relaxation has settled once its forces are under 0.12 eV/Å and the next step promises under 0.03 eV, or once they are under 0.35 eV/Å and two steps have gained under 0.03 eV.", "check_against_measurements": {"summary": "This method failed its comparison with measurements on such contacts. Against published electron barriers of 28 contacts on ZnO and β-Ga₂O₃, it was 0.57 eV off (root mean square), and 0.28 eV too low on average. The difference between two contacts was 0.75 eV off, which is worse than the 0.25 eV of predicting none, as it makes barriers vary with the metal far more than measured ones do. Compounds and interface energies are unchecked. That comparison came before the search was made to favour stoichiometric faces, and a rerun of most of its cases was still worse than predicting none. The calculated gaps of ZnO and β-Ga₂O₃ are only 2.50 and 4.19 eV, against a measured 3.35 (as quoted in Allen's thesis, University of Canterbury, 2008) and 4.88 (as quoted by Mock et al., Physical Review B 96, 245205, 2017), so hole barriers are probably too low. So these values are this method's, and aren't known to be a real contact's.", "properties": {}}, "notes": ["arsenic's chemical potential is against its layers as r²SCAN relaxed them, which lie much further apart than in grey arsenic", "every interface is clean and at 0 K; the search lets the outer 3 to 4 Å of each crystal mix, which for a reactive metal can take up most or all of the contact, as that may be only 11 Å thick", "the search is short and can miss the lowest arrangement, and the barriers have no image lowering or band bending", "the k-mesh is shifted to leave out the zone's centre, so states at a band's very edge aren't sampled; a negative barrier means that the Fermi level lies in the band, and its size is rough", "in choosing the cells, any more or less O than a stoichiometric face has was priced at whichever end of the semiconductor's range of chemical potentials favours it least"], "caution": "Some of these results are doubtful; see the notes after them.", "electron_barrier_eV": 1.51, "hole_barrier_eV": 2.68, "hse06_band_gap_eV": 4.19, "interface_energy_J_per_m2": 1.33, "interface_energy_with_no_reservoir_J_per_m2": 1.33, "values_are": "means over the cells", "cells_without_a_result": 0, "barrier_standard_error_eV": 0.14, "barrier_standard_error_is": "from the 0.27 eV by which such a contact's cells usually scatter", "chemical_potentials_against_the_elements_eV": {"Ga": -2.61, "O": -1.74, "Ni": -0.42, "As": -0.21}, "cells": [{"contact_face": "(101)", "contact_strains_percent": [2.4, 0.7], "area_angstrom2": 35.3, "formula": "As16Ga32Ni8O48", "electron_barrier_eV": 1.65, "hole_barrier_eV": 2.54, "interface_energy_J_per_m2": 1.25, "k_mesh": [6, 4, 1], "largest_force_eV_per_angstrom": 0.088, "relaxation_settled": true, "thickest_mixed_layer_angstrom": 0.0, "contact_atoms": 24, "contact_atoms_over_3.6_angstrom_from_the_semiconductors": 18, "structure_from_the_learned_potential": {"lattice_angstrom": [[0.0, 5.808, 0.0], [-6.077, 0.0, 0.0], [1.209, -0.616, 36.569]], "species": ["As", "As", "As", "As", "Ni", "Ni", "As", "As", "O", "O", "O", "O", "Ga", "Ga", "Ga", "Ga", "O", "O", "O", "O", "Ga", "Ga", "Ga", "Ga", "O", "O", "O", "O", "O", "O", "O", "O", "Ga", "Ga", "Ga", "Ga", "O", "O", "O", "O", "Ga", "Ga", "Ga", "Ga", "O", "O", "O", "O", "O", "O", "O", "O", "Ga", "Ga", "Ga", "Ga", "O", "O", "O", "O", "Ga", "Ga", "Ga", "Ga", "O", "O", "O", "O", "O", "O", "O", "O", "Ga", "Ga", "Ga", "Ga", "O", "O", "O", "O", "Ga", "Ga", "Ga", "Ga", "O", "O", "O", "O", "As", "As", "Ni", "Ni", "As", "As", "As", "As", "Ni", "Ni", "As", "As", "As", "As", "Ni", "Ni"], "cartesian_positions_angstrom": [[-4.417, 3.21, -16.434], [-1.394, 4.576, -16.435], [-1.712, 1.707, -14.59], [-4.771, 0.302, -14.569], [-0.904, 5.309, -14.344], [-3.933, 2.5, -14.332], [-3.038, 4.567, -13.739], [-6.09, 3.233, -13.663], [-4.538, 1.67, -10.998], [-1.534, 1.666, -11.0], [-4.538, 4.215, -10.952], [-1.54, 4.205, -10.936], [-0.001, 2.936, -10.788], [-3.04, 2.931, -10.695], [-1.523, 0.047, -10.065], [-4.55, 0.049, -10.062], [0.001, 0.064, -9.024], [-3.036, 0.066, -9.009], [-6.073, 2.907, -8.86], [-3.039, 2.904, -8.813], [-1.505, 2.943, -7.809], [-4.569, 2.943, -7.805], [0.0, 5.763, -7.058], [-3.038, 5.757, -7.055], [-4.561, 4.559, -6.961], [-1.513, 4.558, -6.963], [-4.562, 1.343, -6.869], [-1.513, 1.345, -6.87], [-3.038, 0.157, -5.05], [0.0, 0.158, -5.047], [-3.038, 2.77, -4.931], [0.0, 2.77, -4.931], [-1.519, 1.561, -4.864], [-4.557, 1.561, -4.864], [-3.038, 4.38, -4.054], [0.0, 4.38, -4.054], [-1.519, 4.423, -3.02], [-4.557, 4.423, -3.02], [-1.519, 1.426, -2.931], [-4.557, 1.426, -2.931], [0.0, 1.469, -1.897], [-3.038, 1.469, -1.897], [-1.519, 4.288, -1.087], [-4.557, 4.288, -1.087], [0.0, 3.079, -1.02], [-3.038, 3.079, -1.02], [0.0, 5.69, -0.913], [-3.038, 5.69, -0.913], [-1.519, 4.504, 0.913], [-4.557, 4.504, 0.913], [-1.519, 1.308, 1.02], [-4.557, 1.308, 1.02], [0.0, 0.099, 1.087], [-3.038, 0.099, 1.087], [-1.519, 2.918, 1.897], [-4.557, 2.918, 1.897], [0.0, 2.961, 2.931], [-3.038, 2.961, 2.931], [0.0, 5.772, 3.02], [-3.038, 5.772, 3.02], [-4.557, 0.006, 4.054], [-1.519, 0.006, 4.054], [0.0, 2.826, 4.864], [-3.038, 2.826, 4.864], [-4.557, 1.616, 4.931], [-1.519, 1.616, 4.931], [-4.557, 4.229, 5.052], [-1.519, 4.228, 5.05], [-0.004, 3.041, 6.872], [-3.034, 3.042, 6.871], [-0.004, 5.634, 6.967], [-3.036, 5.632, 6.966], [-4.559, 4.435, 7.057], [-1.52, 4.43, 7.06], [-3.026, 1.443, 7.804], [-0.008, 1.443, 7.808], [-4.554, 1.479, 8.816], [-1.519, 1.477, 8.852], [-4.559, 4.319, 9.016], [-1.518, 4.322, 9.029], [-3.043, 4.336, 10.067], [-6.072, 4.339, 10.075], [-4.556, 1.455, 10.699], [-1.52, 1.448, 10.77], [-6.058, 0.183, 10.941], [-3.054, 0.172, 10.953], [-3.051, 2.713, 11.001], [-6.066, 2.716, 11.006], [-1.467, 1.025, 13.687], [-4.515, 5.513, 13.778], [-0.59, 4.75, 14.377], [-3.622, 1.784, 14.389], [-5.81, 2.569, 14.541], [-2.756, 3.96, 14.549], [-2.809, 1.055, 16.372], [-5.826, 5.496, 16.355], [-5.036, 1.839, 16.806], [-1.995, 4.719, 16.798], [-1.16, 2.591, 17.382], [-4.195, 3.965, 17.404], [-4.855, 1.074, 19.092], [-1.819, 5.479, 19.08], [-0.993, 1.812, 19.649], [-4.042, 4.741, 19.668]]}, "structure_relaxed_in_r2scan": {"lattice_angstrom": [[0.0, 5.808, 0.0], [-6.077, 0.0, 0.0], [0.999, -0.65, 36.796]], "species": ["As", "As", "As", "As", "Ni", "Ni", "As", "As", "O", "O", "O", "O", "Ga", "Ga", "Ga", "Ga", "O", "O", "O", "O", "Ga", "Ga", "Ga", "Ga", "O", "O", "O", "O", "O", "O", "O", "O", "Ga", "Ga", "Ga", "Ga", "O", "O", "O", "O", "Ga", "Ga", "Ga", "Ga", "O", "O", "O", "O", "O", "O", "O", "O", "Ga", "Ga", "Ga", "Ga", "O", "O", "O", "O", "Ga", "Ga", "Ga", "Ga", "O", "O", "O", "O", "O", "O", "O", "O", "Ga", "Ga", "Ga", "Ga", "O", "O", "O", "O", "Ga", "Ga", "Ga", "Ga", "O", "O", "O", "O", "As", "As", "Ni", "Ni", "As", "As", "As", "As", "Ni", "Ni", "As", "As", "As", "As", "Ni", "Ni"], "cartesian_positions_angstrom": [[-4.367, 3.259, -16.524], [-1.348, 4.594, -16.517], [-1.823, 1.72, -14.628], [-4.872, 0.324, -14.638], [-1.019, 5.322, -14.417], [-4.058, 2.527, -14.419], [-3.142, 4.614, -13.819], [-6.187, 3.239, -13.763], [-4.537, 1.672, -10.975], [-1.527, 1.669, -10.969], [-4.539, 4.202, -10.928], [-1.527, 4.195, -10.914], [0.005, 2.931, -10.769], [-3.033, 2.928, -10.689], [-1.518, 0.041, -10.06], [-4.55, 0.044, -10.062], [0.006, 0.06, -9.01], [-3.035, 0.06, -9.0], [-6.07, 2.906, -8.844], [-3.035, 2.906, -8.802], [-1.503, 2.944, -7.806], [-4.564, 2.945, -7.802], [0.003, 5.763, -7.056], [-3.035, 5.758, -7.054], [-4.558, 4.559, -6.949], [-1.512, 4.559, -6.951], [-4.559, 1.341, -6.861], [-1.513, 1.342, -6.863], [-3.036, 0.163, -5.037], [0.001, 0.164, -5.033], [-3.038, 2.77, -4.931], [0.0, 2.77, -4.931], [-1.519, 1.561, -4.864], [-4.557, 1.561, -4.864], [-3.038, 4.38, -4.054], [0.0, 4.38, -4.054], [-1.519, 4.423, -3.02], [-4.557, 4.423, -3.02], [-1.519, 1.426, -2.931], [-4.557, 1.426, -2.931], [0.0, 1.469, -1.897], [-3.038, 1.469, -1.897], [-1.519, 4.288, -1.087], [-4.557, 4.288, -1.087], [0.0, 3.079, -1.02], [-3.038, 3.079, -1.02], [0.0, 5.69, -0.913], [-3.038, 5.69, -0.913], [-1.519, 4.504, 0.913], [-4.557, 4.504, 0.913], [-1.519, 1.308, 1.02], [-4.557, 1.308, 1.02], [0.0, 0.099, 1.087], [-3.038, 0.099, 1.087], [-1.519, 2.918, 1.897], [-4.557, 2.918, 1.897], [0.0, 2.961, 2.931], [-3.038, 2.961, 2.931], [0.0, 5.772, 3.02], [-3.038, 5.772, 3.02], [-4.557, 0.006, 4.054], [-1.519, 0.006, 4.054], [0.0, 2.826, 4.864], [-3.038, 2.826, 4.864], [-4.557, 1.616, 4.931], [-1.519, 1.616, 4.931], [-4.556, 4.223, 5.035], [-1.516, 4.222, 5.031], [-0.0, 3.043, 6.861], [-3.03, 3.044, 6.86], [0.002, 5.634, 6.949], [-3.029, 5.634, 6.945], [-4.552, 4.435, 7.05], [-1.514, 4.43, 7.052], [-3.019, 1.44, 7.798], [-0.006, 1.44, 7.803], [-4.549, 1.478, 8.797], [-1.514, 1.478, 8.842], [-4.547, 4.323, 8.993], [-1.511, 4.325, 9.004], [-3.032, 4.338, 10.056], [-6.063, 4.342, 10.053], [-4.546, 1.458, 10.682], [-1.507, 1.453, 10.768], [-6.048, 0.188, 10.903], [-3.041, 0.181, 10.919], [-3.043, 2.711, 10.969], [-6.052, 2.716, 10.961], [-1.282, 1.041, 13.698], [-4.317, 5.471, 13.752], [-0.368, 4.763, 14.37], [-3.409, 1.752, 14.392], [-5.629, 2.557, 14.54], [-2.578, 3.959, 14.565], [-2.932, 1.028, 16.463], [-5.953, 5.488, 16.441], [-5.154, 1.834, 16.937], [-2.109, 4.691, 16.935], [-1.295, 2.546, 17.492], [-4.334, 3.982, 17.508], [-4.996, 1.088, 19.224], [-1.961, 5.458, 19.208], [-1.153, 1.795, 19.776], [-4.202, 4.749, 19.781]]}}, {"contact_face": "(101)", "contact_strains_percent": [5.3, -2.1], "area_angstrom2": 35.3, "formula": "As16Ga32Ni8O48", "electron_barrier_eV": 1.48, "hole_barrier_eV": 2.71, "interface_energy_J_per_m2": 1.24, "k_mesh": [6, 4, 1], "largest_force_eV_per_angstrom": 0.077, "relaxation_settled": true, "thickest_mixed_layer_angstrom": 0.0, "contact_atoms": 24, "contact_atoms_over_3.6_angstrom_from_the_semiconductors": 20, "structure_from_the_learned_potential": {"lattice_angstrom": [[0.0, 5.808, 0.0], [-6.077, 0.0, 0.0], [-0.22, 1.591, 36.441]], "species": ["As", "As", "Ni", "Ni", "As", "As", "O", "O", "O", "O", "Ga", "Ga", "Ga", "Ga", "O", "O", "O", "O", "Ga", "Ga", "Ga", "Ga", "O", "O", "O", "O", "O", "O", "O", "O", "Ga", "Ga", "Ga", "Ga", "O", "O", "O", "O", "Ga", "Ga", "Ga", "Ga", "O", "O", "O", "O", "O", "O", "O", "O", "Ga", "Ga", "Ga", "Ga", "O", "O", "O", "O", "Ga", "Ga", "Ga", "Ga", "O", "O", "O", "O", "O", "O", "O", "O", "Ga", "Ga", "Ga", "Ga", "O", "O", "O", "O", "Ga", "Ga", "Ga", "Ga", "O", "O", "O", "O", "As", "As", "Ni", "Ni", "As", "As", "As", "As", "Ni", "Ni", "As", "As", "As", "As", "Ni", "Ni", "As", "As"], "cartesian_positions_angstrom": [[-2.873, 4.079, -14.531], [-1.461, 1.186, -14.528], [-0.614, 4.873, -14.39], [-3.712, 1.978, -14.352], [-4.554, 5.711, -13.774], [-5.873, 2.8, -13.682], [-1.536, 1.67, -10.994], [-1.536, 4.209, -10.975], [-4.54, 4.217, -10.977], [-4.542, 1.68, -10.959], [-0.006, 2.941, -10.774], [-3.035, 2.938, -10.7], [-1.521, 0.041, -10.07], [-4.551, 0.042, -10.059], [-0.001, 0.055, -9.025], [-3.033, 0.056, -9.012], [-0.002, 2.916, -8.855], [-3.036, 2.918, -8.817], [-4.568, 2.945, -7.808], [-1.508, 2.946, -7.802], [-0.0, 5.764, -7.056], [-3.038, 5.758, -7.054], [-4.56, 4.56, -6.962], [-1.515, 4.56, -6.956], [-4.562, 1.345, -6.874], [-1.514, 1.346, -6.872], [-3.038, 0.158, -5.051], [0.001, 0.159, -5.047], [-3.038, 2.77, -4.931], [0.0, 2.77, -4.931], [-1.519, 1.561, -4.864], [-4.557, 1.561, -4.864], [-3.038, 4.38, -4.054], [0.0, 4.38, -4.054], [-1.519, 4.423, -3.02], [-4.557, 4.423, -3.02], [-1.519, 1.426, -2.931], [-4.557, 1.426, -2.931], [0.0, 1.469, -1.897], [-3.038, 1.469, -1.897], [-1.519, 4.288, -1.087], [-4.557, 4.288, -1.087], [0.0, 3.079, -1.02], [-3.038, 3.079, -1.02], [0.0, 5.69, -0.913], [-3.038, 5.69, -0.913], [-1.519, 4.504, 0.913], [-4.557, 4.504, 0.913], [-1.519, 1.308, 1.02], [-4.557, 1.308, 1.02], [0.0, 0.099, 1.087], [-3.038, 0.099, 1.087], [-1.519, 2.918, 1.897], [-4.557, 2.918, 1.897], [0.0, 2.961, 2.931], [-3.038, 2.961, 2.931], [0.0, 5.772, 3.02], [-3.038, 5.772, 3.02], [-4.557, 0.006, 4.054], [-1.519, 0.006, 4.054], [0.0, 2.826, 4.864], [-3.038, 2.826, 4.864], [-4.557, 1.616, 4.931], [-1.519, 1.616, 4.931], [-4.557, 4.229, 5.053], [-1.52, 4.228, 5.049], [-0.003, 3.043, 6.872], [-3.033, 3.044, 6.875], [-0.004, 5.635, 6.958], [-3.035, 5.636, 6.965], [-4.559, 4.438, 7.055], [-1.52, 4.433, 7.057], [-0.007, 1.443, 7.802], [-3.026, 1.445, 7.808], [-4.557, 1.469, 8.818], [-1.514, 1.47, 8.854], [-4.562, 4.331, 9.013], [-1.517, 4.333, 9.026], [-3.043, 4.347, 10.063], [-6.073, 4.349, 10.073], [-4.56, 1.452, 10.702], [-1.513, 1.448, 10.771], [-3.054, 2.709, 10.96], [-3.053, 0.171, 10.979], [-6.058, 0.181, 10.975], [-6.061, 2.718, 10.996], [-1.734, 1.595, 13.692], [-3.054, 4.491, 13.774], [-3.897, 2.413, 14.352], [-0.915, 5.328, 14.397], [-0.07, 3.209, 14.534], [-4.736, 0.313, 14.534], [-3.09, 3.252, 16.32], [-1.704, 0.335, 16.36], [-0.862, 3.98, 16.78], [-3.926, 1.083, 16.776], [-0.06, 1.854, 17.391], [-4.723, 4.758, 17.393], [-3.107, 1.228, 19.049], [-1.694, 4.136, 19.055], [-0.89, 2.011, 19.665], [-3.906, 4.904, 19.665], [-0.051, 5.655, 20.084], [-4.741, 2.733, 20.121]]}, "structure_relaxed_in_r2scan": {"lattice_angstrom": [[0.0, 5.808, 0.0], [-6.077, 0.0, 0.0], [-0.208, 0.974, 36.832]], "species": ["As", "As", "Ni", "Ni", "As", "As", "O", "O", "O", "O", "Ga", "Ga", "Ga", "Ga", "O", "O", "O", "O", "Ga", "Ga", "Ga", "Ga", "O", "O", "O", "O", "O", "O", "O", "O", "Ga", "Ga", "Ga", "Ga", "O", "O", "O", "O", "Ga", "Ga", "Ga", "Ga", "O", "O", "O", "O", "O", "O", "O", "O", "Ga", "Ga", "Ga", "Ga", "O", "O", "O", "O", "Ga", "Ga", "Ga", "Ga", "O", "O", "O", "O", "O", "O", "O", "O", "Ga", "Ga", "Ga", "Ga", "O", "O", "O", "O", "Ga", "Ga", "Ga", "Ga", "O", "O", "O", "O", "As", "As", "Ni", "Ni", "As", "As", "As", "As", "Ni", "Ni", "As", "As", "As", "As", "Ni", "Ni", "As", "As"], "cartesian_positions_angstrom": [[-2.908, 4.099, -14.659], [-1.482, 1.198, -14.641], [-0.62, 4.844, -14.454], [-3.766, 1.947, -14.441], [-4.568, 5.692, -13.831], [-5.905, 2.779, -13.774], [-1.534, 1.673, -10.972], [-1.533, 4.207, -10.957], [-4.541, 4.205, -10.935], [-4.541, 1.682, -10.935], [-0.003, 2.937, -10.775], [-3.032, 2.937, -10.694], [-1.522, 0.039, -10.07], [-4.552, 0.041, -10.051], [-0.004, 0.053, -9.011], [-3.032, 0.053, -8.999], [-0.002, 2.919, -8.85], [-3.034, 2.918, -8.808], [-4.568, 2.947, -7.812], [-1.506, 2.948, -7.803], [0.0, 5.766, -7.053], [-3.037, 5.759, -7.051], [-4.561, 4.562, -6.958], [-1.514, 4.561, -6.949], [-4.561, 1.345, -6.87], [-1.515, 1.345, -6.866], [-3.039, 0.164, -5.037], [0.002, 0.165, -5.032], [-3.038, 2.77, -4.931], [0.0, 2.77, -4.931], [-1.519, 1.561, -4.864], [-4.557, 1.561, -4.864], [-3.038, 4.38, -4.054], [0.0, 4.38, -4.054], [-1.519, 4.423, -3.02], [-4.557, 4.423, -3.02], [-1.519, 1.426, -2.931], [-4.557, 1.426, -2.931], [0.0, 1.469, -1.897], [-3.038, 1.469, -1.897], [-1.519, 4.288, -1.087], [-4.557, 4.288, -1.087], [0.0, 3.079, -1.02], [-3.038, 3.079, -1.02], [0.0, 5.69, -0.913], [-3.038, 5.69, -0.913], [-1.519, 4.504, 0.913], [-4.557, 4.504, 0.913], [-1.519, 1.308, 1.02], [-4.557, 1.308, 1.02], [0.0, 0.099, 1.087], [-3.038, 0.099, 1.087], [-1.519, 2.918, 1.897], [-4.557, 2.918, 1.897], [0.0, 2.961, 2.931], [-3.038, 2.961, 2.931], [0.0, 5.772, 3.02], [-3.038, 5.772, 3.02], [-4.557, 0.006, 4.054], [-1.519, 0.006, 4.054], [0.0, 2.826, 4.864], [-3.038, 2.826, 4.864], [-4.557, 1.616, 4.931], [-1.519, 1.616, 4.931], [-4.555, 4.223, 5.034], [-1.52, 4.222, 5.03], [-0.003, 3.045, 6.864], [-3.034, 3.045, 6.868], [-0.003, 5.638, 6.945], [-3.033, 5.637, 6.954], [-4.557, 4.44, 7.046], [-1.517, 4.433, 7.048], [-0.01, 1.442, 7.801], [-3.024, 1.443, 7.809], [-4.558, 1.476, 8.805], [-1.514, 1.475, 8.848], [-4.562, 4.344, 8.993], [-1.513, 4.344, 9.006], [-3.041, 4.36, 10.044], [-6.072, 4.362, 10.065], [-4.561, 1.464, 10.691], [-1.511, 1.465, 10.772], [-3.053, 2.719, 10.926], [-3.051, 0.196, 10.929], [-6.06, 0.194, 10.951], [-6.058, 2.73, 10.965], [-1.756, 1.681, 13.736], [-3.098, 4.581, 13.798], [-3.903, 2.513, 14.446], [-0.963, 5.43, 14.478], [-0.106, 3.29, 14.56], [-4.75, 0.384, 14.598], [-3.108, 3.141, 16.457], [-1.738, 0.215, 16.501], [-0.881, 3.872, 16.944], [-3.957, 0.978, 16.946], [-0.1, 1.733, 17.52], [-4.73, 4.635, 17.535], [-3.138, 1.106, 19.224], [-1.682, 4.012, 19.239], [-0.912, 1.851, 19.8], [-3.905, 4.743, 19.802], [-0.041, 5.521, 20.293], [-4.766, 2.594, 20.312]]}}, {"contact_face": "(101)", "contact_strains_percent": [5.3, -2.1], "area_angstrom2": 35.3, "formula": "As16Ga32Ni8O48", "electron_barrier_eV": 1.51, "hole_barrier_eV": 2.67, "interface_energy_J_per_m2": 1.23, "k_mesh": [6, 4, 1], "largest_force_eV_per_angstrom": 0.088, "relaxation_settled": true, "thickest_mixed_layer_angstrom": 0.0, "contact_atoms": 24, "contact_atoms_over_3.6_angstrom_from_the_semiconductors": 19, "structure_from_the_learned_potential": {"lattice_angstrom": [[0.0, 5.808, 0.0], [-6.077, 0.0, 0.0], [-1.514, -1.801, 36.422]], "species": ["As", "As", "Ni", "Ni", "As", "As", "O", "O", "O", "O", "Ga", "Ga", "Ga", "Ga", "O", "O", "O", "O", "Ga", "Ga", "Ga", "Ga", "O", "O", "O", "O", "O", "O", "O", "O", "Ga", "Ga", "Ga", "Ga", "O", "O", "O", "O", "Ga", "Ga", "Ga", "Ga", "O", "O", "O", "O", "O", "O", "O", "O", "Ga", "Ga", "Ga", "Ga", "O", "O", "O", "O", "Ga", "Ga", "Ga", "Ga", "O", "O", "O", "O", "O", "O", "O", "O", "Ga", "Ga", "Ga", "Ga", "O", "O", "O", "O", "Ga", "Ga", "Ga", "Ga", "O", "O", "O", "O", "As", "As", "Ni", "Ni", "As", "As", "As", "As", "Ni", "Ni", "As", "As", "As", "As", "Ni", "Ni", "As", "As"], "cartesian_positions_angstrom": [[-5.926, 1.891, -14.52], [-4.514, 4.783, -14.51], [-3.668, 1.097, -14.38], [-0.689, 3.992, -14.336], [-1.532, 0.262, -13.763], [-2.85, 3.168, -13.663], [-4.575, 1.677, -11.0], [-1.501, 1.666, -11.005], [-4.576, 4.216, -10.966], [-1.503, 4.207, -10.935], [-3.045, 2.942, -10.78], [-6.074, 2.944, -10.7], [-4.56, 0.051, -10.069], [-1.512, 0.047, -10.06], [-3.039, 0.065, -9.025], [-6.072, 0.066, -9.011], [-3.041, 2.91, -8.859], [-6.075, 2.907, -8.818], [-1.531, 2.946, -7.81], [-4.546, 2.945, -7.805], [-3.039, 5.766, -7.057], [-6.076, 5.76, -7.055], [-1.523, 4.562, -6.968], [-4.553, 4.561, -6.964], [-1.524, 1.347, -6.873], [-4.553, 1.346, -6.87], [-3.037, 0.159, -5.047], [0.0, 0.157, -5.052], [-3.038, 2.77, -4.931], [0.0, 2.77, -4.931], [-1.519, 1.561, -4.864], [-4.557, 1.561, -4.864], [-3.038, 4.38, -4.054], [0.0, 4.38, -4.054], [-1.519, 4.423, -3.02], [-4.557, 4.423, -3.02], [-1.519, 1.426, -2.931], [-4.557, 1.426, -2.931], [0.0, 1.469, -1.897], [-3.038, 1.469, -1.897], [-1.519, 4.288, -1.087], [-4.557, 4.288, -1.087], [0.0, 3.079, -1.02], [-3.038, 3.079, -1.02], [0.0, 5.69, -0.913], [-3.038, 5.69, -0.913], [-1.519, 4.504, 0.913], [-4.557, 4.504, 0.913], [-1.519, 1.308, 1.02], [-4.557, 1.308, 1.02], [0.0, 0.099, 1.087], [-3.038, 0.099, 1.087], [-1.519, 2.918, 1.897], [-4.557, 2.918, 1.897], [0.0, 2.961, 2.931], [-3.038, 2.961, 2.931], [0.0, 5.772, 3.02], [-3.038, 5.772, 3.02], [-4.557, 0.006, 4.054], [-1.519, 0.006, 4.054], [0.0, 2.826, 4.864], [-3.038, 2.826, 4.864], [-4.557, 1.616, 4.931], [-1.519, 1.616, 4.931], [-4.558, 4.23, 5.055], [-1.519, 4.229, 5.05], [-3.032, 3.042, 6.87], [-0.004, 3.042, 6.873], [-3.035, 5.634, 6.964], [-0.004, 5.633, 6.97], [-4.558, 4.436, 7.057], [-1.52, 4.431, 7.059], [-3.025, 1.444, 7.804], [-0.008, 1.443, 7.81], [-4.553, 1.478, 8.818], [-1.519, 1.476, 8.857], [-4.555, 4.32, 9.014], [-1.522, 4.32, 9.028], [-6.072, 4.339, 10.063], [-3.043, 4.335, 10.073], [-4.554, 1.442, 10.702], [-1.525, 1.444, 10.775], [-6.06, 0.179, 10.939], [-3.054, 0.169, 10.972], [-6.06, 2.718, 11.003], [-3.057, 2.707, 11.0], [-1.321, 1.25, 13.677], [-6.077, 4.159, 13.771], [-5.236, 0.428, 14.341], [-2.138, 3.32, 14.385], [-2.985, 5.442, 14.517], [-4.396, 2.527, 14.532], [-1.357, 2.515, 16.356], [-6.046, 5.402, 16.312], [-2.198, 4.676, 16.765], [-5.211, 1.766, 16.774], [-3.001, 0.992, 17.378], [-4.412, 3.896, 17.392], [-1.377, 4.519, 19.036], [-6.038, 1.616, 19.052], [-2.175, 0.842, 19.654], [-5.238, 3.742, 19.66], [-3.011, 3.014, 20.112], [-4.396, 0.093, 20.074]]}, "structure_relaxed_in_r2scan": {"lattice_angstrom": [[0.0, 5.808, 0.0], [-6.077, 0.0, 0.0], [-1.486, -1.125, 36.795]], "species": ["As", "As", "Ni", "Ni", "As", "As", "O", "O", "O", "O", "Ga", "Ga", "Ga", "Ga", "O", "O", "O", "O", "Ga", "Ga", "Ga", "Ga", "O", "O", "O", "O", "O", "O", "O", "O", "Ga", "Ga", "Ga", "Ga", "O", "O", "O", "O", "Ga", "Ga", "Ga", "Ga", "O", "O", "O", "O", "O", "O", "O", "O", "Ga", "Ga", "Ga", "Ga", "O", "O", "O", "O", "Ga", "Ga", "Ga", "Ga", "O", "O", "O", "O", "O", "O", "O", "O", "Ga", "Ga", "Ga", "Ga", "O", "O", "O", "O", "Ga", "Ga", "Ga", "Ga", "O", "O", "O", "O", "As", "As", "Ni", "Ni", "As", "As", "As", "As", "Ni", "Ni", "As", "As", "As", "As", "Ni", "Ni", "As", "As"], "cartesian_positions_angstrom": [[-5.95, 1.82, -14.644], [-4.524, 4.717, -14.619], [-3.66, 1.073, -14.441], [-0.729, 3.97, -14.41], [-1.531, 0.229, -13.822], [-2.868, 3.136, -13.746], [-4.574, 1.679, -10.982], [-1.499, 1.683, -10.954], [-4.571, 4.218, -10.953], [-1.501, 4.205, -10.912], [-3.042, 2.946, -10.781], [-6.068, 2.948, -10.692], [-4.56, 0.052, -10.07], [-1.513, 0.049, -10.049], [-3.042, 0.064, -9.012], [-6.069, 0.067, -8.999], [-3.039, 2.914, -8.854], [-6.072, 2.912, -8.807], [-1.53, 2.947, -7.812], [-4.542, 2.947, -7.805], [-3.037, 5.766, -7.055], [-6.073, 5.759, -7.052], [-1.522, 4.563, -6.959], [-4.55, 4.561, -6.951], [-1.521, 1.345, -6.868], [-4.551, 1.345, -6.865], [-3.037, 0.165, -5.033], [-0.001, 0.164, -5.038], [-3.038, 2.77, -4.931], [0.0, 2.77, -4.931], [-1.519, 1.561, -4.864], [-4.557, 1.561, -4.864], [-3.038, 4.38, -4.054], [0.0, 4.38, -4.054], [-1.519, 4.423, -3.02], [-4.557, 4.423, -3.02], [-1.519, 1.426, -2.931], [-4.557, 1.426, -2.931], [0.0, 1.469, -1.897], [-3.038, 1.469, -1.897], [-1.519, 4.288, -1.087], [-4.557, 4.288, -1.087], [0.0, 3.079, -1.02], [-3.038, 3.079, -1.02], [0.0, 5.69, -0.913], [-3.038, 5.69, -0.913], [-1.519, 4.504, 0.913], [-4.557, 4.504, 0.913], [-1.519, 1.308, 1.02], [-4.557, 1.308, 1.02], [0.0, 0.099, 1.087], [-3.038, 0.099, 1.087], [-1.519, 2.918, 1.897], [-4.557, 2.918, 1.897], [0.0, 2.961, 2.931], [-3.038, 2.961, 2.931], [0.0, 5.772, 3.02], [-3.038, 5.772, 3.02], [-4.557, 0.006, 4.054], [-1.519, 0.006, 4.054], [0.0, 2.826, 4.864], [-3.038, 2.826, 4.864], [-4.557, 1.616, 4.931], [-1.519, 1.616, 4.931], [-4.56, 4.222, 5.034], [-1.519, 4.22, 5.029], [-3.038, 3.035, 6.864], [-0.008, 3.034, 6.868], [-3.038, 5.627, 6.949], [-0.009, 5.625, 6.958], [-4.56, 4.43, 7.047], [-1.524, 4.422, 7.05], [-3.031, 1.432, 7.803], [-0.018, 1.432, 7.81], [-4.56, 1.463, 8.805], [-1.527, 1.462, 8.851], [-4.556, 4.309, 8.992], [-1.528, 4.31, 9.005], [-6.076, 4.323, 10.042], [-3.046, 4.318, 10.063], [-4.556, 1.424, 10.69], [-1.53, 1.423, 10.778], [-6.063, 0.165, 10.906], [-3.062, 0.153, 10.943], [-6.066, 2.691, 10.95], [-3.06, 2.69, 10.972], [-1.304, 1.18, 13.709], [-6.043, 4.078, 13.79], [-5.234, 0.343, 14.411], [-2.099, 3.235, 14.474], [-2.958, 5.375, 14.539], [-4.392, 2.47, 14.586], [-1.317, 2.636, 16.491], [-6.022, 5.527, 16.431], [-2.175, 4.789, 16.915], [-5.176, 1.882, 16.937], [-2.954, 1.118, 17.507], [-4.401, 4.032, 17.513], [-1.368, 4.652, 19.208], [-5.988, 1.75, 19.222], [-2.138, 1.011, 19.779], [-5.22, 3.914, 19.788], [-2.997, 3.163, 20.299], [-4.35, 0.243, 20.273]]}}, {"contact_face": "(010)", "contact_strains_percent": [3.8, 0.6], "area_angstrom2": 70.6, "formula": "As40Ga64Ni20O96", "electron_barrier_eV": 1.39, "hole_barrier_eV": 2.8, "interface_energy_J_per_m2": 1.59, "k_mesh": [4, 2, 1], "largest_force_eV_per_angstrom": 0.07, "relaxation_settled": true, "thickest_mixed_layer_angstrom": 0.0, "contact_atoms": 60, "contact_atoms_over_3.6_angstrom_from_the_semiconductors": 52, "structure_from_the_learned_potential": {"lattice_angstrom": [[-6.077, 0.0, 0.0], [-3.038, -11.616, 0.0], [-2.556, -2.848, 40.208]], "species": ["As", "As", "As", "As", "As", "As", "As", "As", "Ni", "Ni", "Ni", "Ni", "As", "As", "As", "As", "O", "O", "O", "O", "O", "O", "O", "O", "Ga", "Ga", "Ga", "Ga", "Ga", "Ga", "Ga", "Ga", "O", "O", "O", "O", "O", "O", "O", "O", "Ga", "Ga", "Ga", "Ga", "Ga", "Ga", "Ga", "Ga", "O", "O", "O", "O", "O", "O", "O", "O", "O", "O", "O", "O", "O", "O", "O", "O", "Ga", "Ga", "Ga", "Ga", "Ga", "Ga", "Ga", "Ga", "O", "O", "O", "O", "O", "O", "O", "O", "Ga", "Ga", "Ga", "Ga", "Ga", "Ga", "Ga", "Ga", "O", "O", "O", "O", "O", "O", "O", "O", "O", "O", "O", "O", "O", "O", "O", "O", "Ga", "Ga", "Ga", "Ga", "Ga", "Ga", "Ga", "Ga", "O", "O", "O", "O", "O", "O", "O", "O", "Ga", "Ga", "Ga", "Ga", "Ga", "Ga", "Ga", "Ga", "O", "O", "O", "O", "O", "O", "O", "O", "O", "O", "O", "O", "O", "O", "O", "O", "Ga", "Ga", "Ga", "Ga", "Ga", "Ga", "Ga", "Ga", "O", "O", "O", "O", "O", "O", "O", "O", "Ga", "Ga", "Ga", "Ga", "Ga", "Ga", "Ga", "Ga", "O", "O", "O", "O", "O", "O", "O", "O", "As", "As", "As", "As", "Ni", "Ni", "Ni", "Ni", "As", "As", "As", "As", "As", "As", "As", "As", "Ni", "Ni", "Ni", "Ni", "As", "As", "As", "As", "As", "As", "As", "As", "Ni", "Ni", "Ni", "Ni", "As", "As", "As", "As", "As", "As", "As", "As", "Ni", "Ni", "Ni", "Ni"], "cartesian_positions_angstrom": [[-7.009, -10.302, -16.556], [-5.491, -4.488, -16.549], [-3.228, -7.392, -16.55], [-1.68, -1.588, -16.544], [-2.535, -4.553, -14.973], [-4.8, -1.68, -14.975], [-6.369, -7.454, -14.992], [-4.089, -10.394, -14.978], [-4.09, -8.017, -14.525], [-7.849, -10.945, -14.533], [-6.331, -5.11, -14.519], [-2.499, -2.228, -14.508], [-4.283, -5.835, -13.74], [-8.12, -8.772, -13.779], [-2.766, -0.078, -13.697], [-6.478, -2.928, -13.644], [-4.539, -4.136, -11.01], [-4.554, -9.93, -11.006], [-4.543, -1.593, -10.992], [-1.548, -4.139, -11.0], [-4.56, -7.41, -10.969], [-7.585, -7.408, -10.97], [-7.585, -9.93, -10.962], [-1.542, -1.592, -10.944], [-6.082, -2.865, -10.812], [-3.034, -8.672, -10.716], [-3.043, -2.864, -10.708], [-6.07, -8.673, -10.689], [-4.554, -5.756, -10.077], [-4.559, -11.562, -10.072], [-7.59, -11.581, -10.072], [-1.521, -5.758, -10.07], [-3.036, -11.548, -9.028], [-6.074, -5.755, -9.029], [-3.04, -5.758, -9.022], [-6.075, -11.546, -9.018], [-6.075, -2.9, -8.877], [-3.039, -8.699, -8.822], [-3.045, -2.902, -8.825], [-6.07, -8.698, -8.808], [-1.506, -2.863, -7.825], [-4.574, -2.865, -7.815], [-7.596, -8.67, -7.789], [-4.551, -8.666, -7.78], [-6.077, -0.046, -7.06], [-6.077, -5.849, -7.059], [-3.038, -5.846, -7.058], [-3.038, -0.054, -7.058], [-1.515, -1.25, -6.973], [-4.562, -1.249, -6.971], [-7.595, -7.049, -6.959], [-4.555, -7.048, -6.951], [-1.515, -4.459, -6.879], [-4.563, -4.461, -6.876], [-7.596, -10.273, -6.869], [-4.554, -10.274, -6.868], [-3.038, -11.458, -5.05], [-6.076, -11.46, -5.054], [-6.078, -5.649, -5.049], [-3.036, -5.648, -5.05], [-3.038, -8.846, -4.931], [-6.076, -8.846, -4.931], [-6.076, -3.038, -4.931], [-3.038, -3.038, -4.931], [-7.596, -10.055, -4.864], [-4.557, -10.055, -4.864], [-4.557, -4.247, -4.864], [-1.519, -4.247, -4.864], [-6.076, -1.428, -4.054], [-3.038, -1.428, -4.054], [-6.076, -7.236, -4.054], [-3.038, -7.236, -4.054], [-4.557, -1.385, -3.02], [-1.519, -1.385, -3.02], [-4.557, -7.193, -3.02], [-7.596, -7.193, -3.02], [-7.596, -10.19, -2.931], [-4.557, -10.19, -2.931], [-4.557, -4.382, -2.931], [-1.519, -4.382, -2.931], [-6.076, -10.147, -1.897], [-3.038, -10.147, -1.897], [-3.038, -4.339, -1.897], [-6.076, -4.339, -1.897], [-4.557, -1.52, -1.087], [-1.519, -1.52, -1.087], [-4.557, -7.328, -1.087], [-7.596, -7.328, -1.087], [-3.038, -2.729, -1.02], [-6.076, -2.729, -1.02], [-3.038, -8.537, -1.02], [-6.076, -8.537, -1.02], [-3.038, -0.118, -0.913], [-6.076, -0.118, -0.913], [-3.038, -5.926, -0.913], [-6.076, -5.926, -0.913], [-4.557, -1.303, 0.913], [-1.519, -1.303, 0.913], [-4.557, -7.111, 0.913], [-7.596, -7.111, 0.913], [-7.596, -10.308, 1.02], [-4.557, -10.308, 1.02], [-4.557, -4.5, 1.02], [-1.519, -4.5, 1.02], [-6.076, -11.517, 1.087], [-3.038, -11.517, 1.087], [-3.038, -5.709, 1.087], [-6.076, -5.709, 1.087], [-4.557, -2.89, 1.897], [-1.519, -2.89, 1.897], [-4.557, -8.698, 1.897], [-7.596, -8.698, 1.897], [-3.038, -2.847, 2.931], [-6.076, -2.847, 2.931], [-3.038, -8.655, 2.931], [-6.076, -8.655, 2.931], [-3.038, -0.036, 3.02], [-6.076, -0.036, 3.02], [-3.038, -5.844, 3.02], [-6.076, -5.844, 3.02], [-4.557, -11.61, 4.054], [-7.596, -11.61, 4.054], [-1.519, -5.802, 4.054], [-4.557, -5.802, 4.054], [-3.038, -2.982, 4.864], [-6.076, -2.982, 4.864], [-3.038, -8.79, 4.864], [-6.076, -8.79, 4.864], [-1.519, -4.192, 4.931], [-4.557, -4.192, 4.931], [-7.596, -10.0, 4.931], [-4.557, -10.0, 4.931], [-1.517, -1.58, 5.05], [-4.558, -1.582, 5.051], [-7.595, -7.387, 5.051], [-4.557, -7.385, 5.054], [-6.079, -8.572, 6.869], [-3.036, -8.573, 6.87], [-3.031, -2.769, 6.876], [-6.079, -2.771, 6.88], [-3.04, -0.181, 6.953], [-6.076, -0.18, 6.962], [-6.08, -5.98, 6.975], [-3.033, -5.981, 6.972], [-4.558, -7.176, 7.058], [-4.558, -1.383, 7.058], [-1.52, -1.38, 7.059], [-7.596, -7.183, 7.061], [-6.081, -10.178, 7.782], [-3.034, -10.175, 7.791], [-3.018, -4.364, 7.814], [-6.084, -4.366, 7.824], [-4.561, -10.149, 8.809], [-4.547, -4.33, 8.825], [-7.592, -10.148, 8.824], [-1.518, -4.331, 8.874], [-4.556, -7.301, 9.019], [-4.554, -1.474, 9.023], [-1.521, -1.478, 9.03], [-7.596, -7.298, 9.029], [-6.073, -1.47, 10.071], [-3.041, -7.263, 10.074], [-6.072, -7.284, 10.074], [-3.039, -1.472, 10.08], [-4.564, -10.172, 10.691], [-4.55, -4.364, 10.71], [-7.601, -10.173, 10.718], [-1.51, -4.365, 10.806], [-6.05, -5.637, 10.945], [-3.049, -8.915, 10.961], [-3.049, -11.438, 10.97], [-6.073, -11.435, 10.971], [-6.046, -3.09, 10.999], [-3.047, -5.635, 10.995], [-6.079, -8.915, 11.006], [-3.053, -3.095, 11.011], [-7.158, -4.317, 13.651], [-4.794, -7.167, 13.693], [-8.552, -10.085, 13.776], [-3.275, -1.406, 13.742], [-5.058, -5.015, 14.504], [-1.225, -2.13, 14.516], [-2.745, -7.911, 14.529], [-6.503, -10.838, 14.522], [-6.503, -8.465, 14.976], [-4.222, -11.402, 14.988], [-2.757, -5.565, 14.977], [-5.02, -2.692, 14.973], [-5.876, -5.648, 16.542], [-2.066, -2.748, 16.546], [-7.368, -11.46, 16.545], [-3.587, -8.549, 16.552], [-4.295, -2.138, 17.242], [-3.527, -10.846, 17.244], [-5.816, -7.94, 17.251], [-2.027, -5.039, 17.241], [-4.259, -4.437, 17.958], [-6.526, -1.531, 17.957], [-5.761, -10.239, 17.96], [-8.048, -7.336, 17.964], [-3.495, -1.534, 19.374], [-8.812, -10.245, 19.377], [-5.016, -7.341, 19.38], [-7.296, -4.439, 19.373], [-1.257, -2.138, 20.098], [-6.574, -10.849, 20.101], [-2.777, -7.945, 20.105], [-5.055, -5.041, 20.102], [-5.096, -2.742, 20.824], [-4.337, -11.454, 20.826], [-6.616, -8.55, 20.83], [-2.814, -5.644, 20.833], [-2.063, -2.747, 22.24], [-7.388, -11.46, 22.243], [-3.585, -8.552, 22.246], [-5.852, -5.646, 22.247], [-4.298, -2.142, 22.955], [-3.548, -10.851, 22.96], [-5.82, -7.944, 22.962], [-2.01, -5.043, 22.965]]}, "structure_relaxed_in_r2scan": {"lattice_angstrom": [[-6.077, 0.0, 0.0], [-3.038, -11.616, 0.0], [-2.696, -2.959, 40.315]], "species": ["As", "As", "As", "As", "As", "As", "As", "As", "Ni", "Ni", "Ni", "Ni", "As", "As", "As", "As", "O", "O", "O", "O", "O", "O", "O", "O", "Ga", "Ga", "Ga", "Ga", "Ga", "Ga", "Ga", "Ga", "O", "O", "O", "O", "O", "O", "O", "O", "Ga", "Ga", "Ga", "Ga", "Ga", "Ga", "Ga", "Ga", "O", "O", "O", "O", "O", "O", "O", "O", "O", "O", "O", "O", "O", "O", "O", "O", "Ga", "Ga", "Ga", "Ga", "Ga", "Ga", "Ga", "Ga", "O", "O", "O", "O", "O", "O", "O", "O", "Ga", "Ga", "Ga", "Ga", "Ga", "Ga", "Ga", "Ga", "O", "O", "O", "O", "O", "O", "O", "O", "O", "O", "O", "O", "O", "O", "O", "O", "Ga", "Ga", "Ga", "Ga", "Ga", "Ga", "Ga", "Ga", "O", "O", "O", "O", "O", "O", "O", "O", "Ga", "Ga", "Ga", "Ga", "Ga", "Ga", "Ga", "Ga", "O", "O", "O", "O", "O", "O", "O", "O", "O", "O", "O", "O", "O", "O", "O", "O", "Ga", "Ga", "Ga", "Ga", "Ga", "Ga", "Ga", "Ga", "O", "O", "O", "O", "O", "O", "O", "O", "Ga", "Ga", "Ga", "Ga", "Ga", "Ga", "Ga", "Ga", "O", "O", "O", "O", "O", "O", "O", "O", "As", "As", "As", "As", "Ni", "Ni", "Ni", "Ni", "As", "As", "As", "As", "As", "As", "As", "As", "Ni", "Ni", "Ni", "Ni", "As", "As", "As", "As", "As", "As", "As", "As", "Ni", "Ni", "Ni", "Ni", "As", "As", "As", "As", "As", "As", "As", "As", "Ni", "Ni", "Ni", "Ni"], "cartesian_positions_angstrom": [[-6.934, -10.253, -16.609], [-5.423, -4.449, -16.613], [-3.16, -7.342, -16.62], [-1.605, -1.544, -16.608], [-2.547, -4.563, -15.035], [-4.776, -1.676, -15.05], [-6.389, -7.469, -15.052], [-4.079, -10.399, -15.035], [-4.128, -7.994, -14.658], [-7.872, -10.912, -14.632], [-6.368, -5.083, -14.633], [-2.498, -2.199, -14.604], [-4.345, -5.81, -13.845], [-8.202, -8.739, -13.855], [-2.822, -0.03, -13.798], [-6.511, -2.886, -13.766], [-4.551, -4.133, -10.967], [-4.554, -9.94, -10.974], [-4.555, -1.608, -10.955], [-1.55, -4.138, -10.962], [-4.557, -7.426, -10.927], [-7.579, -7.416, -10.936], [-7.579, -9.937, -10.928], [-1.542, -1.606, -10.918], [-6.09, -2.874, -10.784], [-3.028, -8.682, -10.722], [-3.049, -2.871, -10.695], [-6.066, -8.683, -10.68], [-4.558, -5.767, -10.067], [-4.56, -11.573, -10.062], [-7.593, -11.588, -10.063], [-1.522, -5.767, -10.064], [-3.039, -11.558, -9.009], [-6.076, -5.754, -9.009], [-3.041, -5.76, -9.006], [-6.077, -11.559, -9.001], [-6.081, -2.899, -8.852], [-3.035, -8.702, -8.816], [-3.048, -2.898, -8.806], [-6.068, -8.703, -8.794], [-1.513, -2.861, -7.814], [-4.577, -2.863, -7.808], [-7.596, -8.67, -7.79], [-4.546, -8.666, -7.783], [-6.078, -0.047, -7.055], [-6.076, -5.853, -7.055], [-3.037, -5.849, -7.054], [-3.04, -0.054, -7.053], [-1.517, -1.25, -6.951], [-4.564, -1.25, -6.951], [-7.596, -7.052, -6.944], [-4.554, -7.05, -6.938], [-1.517, -4.462, -6.866], [-4.564, -4.464, -6.863], [-7.597, -10.275, -6.859], [-4.554, -10.275, -6.859], [-3.038, -11.453, -5.034], [-6.077, -11.454, -5.038], [-6.078, -5.644, -5.035], [-3.038, -5.643, -5.035], [-3.038, -8.846, -4.931], [-6.076, -8.846, -4.931], [-6.076, -3.038, -4.931], [-3.038, -3.038, -4.931], [-7.596, -10.055, -4.864], [-4.557, -10.055, -4.864], [-4.557, -4.247, -4.864], [-1.519, -4.247, -4.864], [-6.076, -1.428, -4.054], [-3.038, -1.428, -4.054], [-6.076, -7.236, -4.054], [-3.038, -7.236, -4.054], [-4.557, -1.385, -3.02], [-1.519, -1.385, -3.02], [-4.557, -7.193, -3.02], [-7.596, -7.193, -3.02], [-7.596, -10.19, -2.931], [-4.557, -10.19, -2.931], [-4.557, -4.382, -2.931], [-1.519, -4.382, -2.931], [-6.076, -10.147, -1.897], [-3.038, -10.147, -1.897], [-3.038, -4.339, -1.897], [-6.076, -4.339, -1.897], [-4.557, -1.52, -1.087], [-1.519, -1.52, -1.087], [-4.557, -7.328, -1.087], [-7.596, -7.328, -1.087], [-3.038, -2.729, -1.02], [-6.076, -2.729, -1.02], [-3.038, -8.537, -1.02], [-6.076, -8.537, -1.02], [-3.038, -0.118, -0.913], [-6.076, -0.118, -0.913], [-3.038, -5.926, -0.913], [-6.076, -5.926, -0.913], [-4.557, -1.303, 0.913], [-1.519, -1.303, 0.913], [-4.557, -7.111, 0.913], [-7.596, -7.111, 0.913], [-7.596, -10.308, 1.02], [-4.557, -10.308, 1.02], [-4.557, -4.5, 1.02], [-1.519, -4.5, 1.02], [-6.076, -11.517, 1.087], [-3.038, -11.517, 1.087], [-3.038, -5.709, 1.087], [-6.076, -5.709, 1.087], [-4.557, -2.89, 1.897], [-1.519, -2.89, 1.897], [-4.557, -8.698, 1.897], [-7.596, -8.698, 1.897], [-3.038, -2.847, 2.931], [-6.076, -2.847, 2.931], [-3.038, -8.655, 2.931], [-6.076, -8.655, 2.931], [-3.038, -0.036, 3.02], [-6.076, -0.036, 3.02], [-3.038, -5.844, 3.02], [-6.076, -5.844, 3.02], [-4.557, -11.61, 4.054], [-7.596, -11.61, 4.054], [-1.519, -5.802, 4.054], [-4.557, -5.802, 4.054], [-3.038, -2.982, 4.864], [-6.076, -2.982, 4.864], [-3.038, -8.79, 4.864], [-6.076, -8.79, 4.864], [-1.519, -4.192, 4.931], [-4.557, -4.192, 4.931], [-7.596, -10.0, 4.931], [-4.557, -10.0, 4.931], [-1.518, -1.585, 5.033], [-4.558, -1.587, 5.034], [-7.595, -7.393, 5.032], [-4.557, -7.391, 5.036], [-6.08, -8.569, 6.858], [-3.036, -8.569, 6.858], [-3.031, -2.764, 6.861], [-6.078, -2.765, 6.864], [-3.041, -0.176, 6.935], [-6.075, -0.175, 6.942], [-6.077, -5.978, 6.948], [-3.03, -5.979, 6.947], [-4.555, -7.174, 7.05], [-4.558, -1.378, 7.052], [-1.519, -1.374, 7.052], [-7.593, -7.181, 7.052], [-6.09, -10.178, 7.783], [-3.036, -10.174, 7.789], [-3.016, -4.365, 7.803], [-6.08, -4.367, 7.81], [-4.566, -10.141, 8.79], [-4.545, -4.329, 8.802], [-7.599, -10.141, 8.817], [-1.513, -4.328, 8.847], [-4.555, -7.283, 8.996], [-4.553, -1.467, 9.002], [-1.518, -1.472, 9.005], [-7.594, -7.284, 9.006], [-6.072, -1.457, 10.058], [-3.039, -7.254, 10.059], [-6.072, -7.271, 10.058], [-3.036, -1.459, 10.063], [-4.568, -10.159, 10.676], [-4.543, -4.355, 10.69], [-7.606, -10.16, 10.727], [-1.502, -4.352, 10.778], [-6.05, -5.621, 10.912], [-3.058, -8.905, 10.922], [-3.057, -11.427, 10.935], [-6.076, -11.417, 10.922], [-6.04, -3.087, 10.952], [-3.036, -5.618, 10.95], [-6.078, -8.901, 10.971], [-3.041, -3.092, 10.964], [-7.074, -4.315, 13.731], [-4.676, -7.164, 13.753], [-8.399, -10.07, 13.809], [-3.146, -1.387, 13.81], [-5.002, -4.995, 14.563], [-1.123, -2.113, 14.593], [-2.661, -7.897, 14.586], [-6.397, -10.815, 14.616], [-6.453, -8.409, 14.991], [-4.135, -11.339, 15.007], [-2.728, -5.52, 15.017], [-4.945, -2.632, 14.997], [-5.891, -5.643, 16.57], [-2.068, -2.739, 16.573], [-7.367, -11.463, 16.576], [-3.597, -8.55, 16.565], [-4.298, -2.142, 17.279], [-3.521, -10.849, 17.279], [-5.818, -7.943, 17.279], [-2.039, -5.04, 17.282], [-4.29, -4.45, 17.998], [-6.55, -1.543, 17.999], [-5.78, -10.257, 17.998], [-8.074, -7.357, 17.994], [-3.545, -1.573, 19.42], [-8.855, -10.277, 19.42], [-5.058, -7.371, 19.416], [-7.344, -4.472, 19.416], [-1.297, -2.168, 20.134], [-6.611, -10.879, 20.134], [-2.813, -7.975, 20.136], [-5.094, -5.071, 20.137], [-5.128, -2.771, 20.855], [-4.367, -11.48, 20.848], [-6.64, -8.57, 20.85], [-2.844, -5.672, 20.857], [-2.114, -2.788, 22.277], [-7.443, -11.503, 22.271], [-3.636, -8.6, 22.272], [-5.9, -5.693, 22.276], [-4.37, -2.202, 22.992], [-3.626, -10.912, 22.989], [-5.889, -8.003, 22.993], [-2.076, -5.106, 22.994]]}}], "notes_on_the_results": {"notes": ["the valence edge is the highest level on the k-mesh, without spin–orbit coupling, so the gap and the hole barrier may be a little over this method's converged values"]}, "run_times": ["structure search with the learned potential PET-MAD, 5 runs (104 to 220 atoms): 298 to 1,122 s each on 16 vCPUs (AMD EPYC, Intel Xeon).", "r²SCAN relaxation, 4 runs (104 to 220 atoms): 138 to 850 s each on 16 vCPUs (Intel Xeon).", "r²SCAN single point (104 atoms): 343 s on 16 vCPUs (Intel Xeon).", "r²SCAN single point, 3 runs (104 to 220 atoms): 164 to 258 s each on 16 vCPUs (Intel Xeon)."]}